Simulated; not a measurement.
{"formula": "RhGa", "space_group": "Pm-3m", "property": "Seebeck coefficient against doping and temperature", "of": {"carriers": "holes"}, "method": {"name": "Boltzmann equation at a constant relaxation time, on HSE06's bands with spin–orbit coupling, as our own script fitted them to its levels and r²SCAN's", "program": "The DFT code and BoltzTraP2 26.3.1", "known_error": "In our tests on five undoped semimetals at 300 K, it had the wrong sign in two, and missed the measured coefficients by 8 to 79 μV/K, while it gave another, Fe₂VAl, a false gap of about 1 eV. In later tests with the DFT code on ScAs and WSi₂, whose bands overlap by over 1 eV, it had the right signs, and missed their small coefficients by up to 7 μV/K. Our only test on a doped crystal whose bands overlap by over 0.1 eV in r²SCAN was Cu₃SbSe₄, which is really a semiconductor, and there it missed measured coefficients by up to 370 μV/K."}, "notes": ["Each mass is that of one parabolic band with as many holes and the same conductivity or Seebeck coefficient. Those are of the holes alone, and count the undoped crystal's own among them. The Seebeck mass is null where no such band was found.", "While one sign of carrier conducts, the coefficient depends on how the relaxation time changes with energy, and not on its length. The second set of values has scattering in proportion to the density of states, which in doped crystals missed measurements by more, nearly always falling short, and sometimes had the wrong sign. Among undoped semimetals it had the measured sign in CoSi, NbP, NbAs, TaAs and ScAs, but on r²SCAN's bands not in Fe₂VAl.", "Doping only moves the Fermi level in the static crystal's bands, which is crude at 10²¹ per cm³. Phonon drag and polarons are left out, and whether the crystal can be so doped or so heated isn't calculated."], "caution": "Some of these results are doubtful; see the notes after them.", "structure": {"cell": {"a": 3.003}, "sites": [["Rh", "1a", 0, 0, 0], ["Ga", "1b", 0.5, 0.5, 0.5]], "relaxed_in": "r²SCAN", "starting_structure": "a measured one from the Crystallography Open Database"}, "values": {"net_doping_per_cm3": [1e+18, 1e+19, 1e+20, 1e+21], "seebeck_coefficient_microvolt_per_K": {"300 K": [-3, -3, -3, -3], "600 K": [-6, -6, -6, -6], "900 K": [-9, -9, -9, -8]}, "seebeck_coefficient_with_scattering_by_density_of_states_microvolt_per_K": {"300 K": [8, 8, 8, 6], "600 K": [15, 15, 15, 12], "900 K": [21, 21, 21, 17]}, "conductivity_over_relaxation_time_1e18_per_ohm_m_s": {"300 K": [600, 600, 600, 590], "600 K": [600, 600, 600, 590], "900 K": [600, 600, 600, 590]}, "undoped_seebeck_coefficient_microvolt_per_K": {"300 K": -3, "600 K": -6, "900 K": -9}, "undoped_seebeck_coefficient_with_scattering_by_density_of_states_microvolt_per_K": {"300 K": 8, "600 K": 15, "900 K": 21}, "undoped_conductivity_over_relaxation_time_1e18_per_ohm_m_s": {"300 K": 600, "600 K": 600, "900 K": 600}, "undoped_carriers_of_each_sign_per_cm3": {"300 K": 4.4e+21, "600 K": 4.4e+21, "900 K": 4.4e+21}, "fermi_level_below_the_valence_band_top_eV": {"300 K": [1.12, 1.12, 1.13, 1.19], "600 K": [1.13, 1.13, 1.14, 1.19], "900 K": [1.14, 1.14, 1.15, 1.2]}, "conductivity_mass_in_electron_masses": {"300 K": [0.31, 0.31, 0.31, 0.32], "600 K": [0.31, 0.31, 0.31, 0.33], "900 K": [0.31, 0.31, 0.31, 0.33]}, "seebeck_mass_in_electron_masses": {"300 K": [null, null, null, null], "600 K": [0.21, 0.21, 0.21, 0.21], "900 K": [0.26, 0.26, 0.26, 0.26]}, "overlap_of_these_bands_eV": 1.82}, "ground_state": {"method": "r²SCAN", "program": "dft", "energy_above_hull_meV_per_atom": 0, "magnetic_order": "none"}, "notes_on_the_results": {"notes": ["The bands are r²SCAN's, corrected by a fit to HSE06's own levels at 88 k-points. Near the edges the fit misses a point that is left out of it by about 8 meV, on average.", "The bands have an overlap of 1.82 eV, against an overlap of 1.58 eV in r²SCAN with spin–orbit coupling. A narrow gap or an overlap can change much with the method, and these results with it.", "Within 0.3 eV of their top, the valence bands have maxima at a point near k = (0.5, 0.5, 0.28) (6 valleys). Here k is in the reciprocal axes of the conventional cell. Valleys with a barrier of under 15 meV between them count as one.", "BoltzTraP2 interpolated the bands from 795 k-points that symmetry leaves distinct, and misses further points in and around the overlap by about 2 meV.", "If the real crystal has a gap, even HSE06 may leave it too narrow or closed, since the structure was relaxed without one, which can move the bonds that set it.", "The undoped crystal's own electrons and holes change the coefficient by 10 μV/K or more up to 10²¹ per cm³ at 300 K, up to 10²¹ at 600 K and up to 10²¹ at 900 K, and the second set's often at heavier doping and lower temperature too. Those values, of which some even have their sign reversed, hang on the overlap, and on giving electrons and holes the same relaxation time.", "The undoped values hang on the overlap, and the coefficient above all on the assumption that electrons and holes have the same relaxation time. At 300, 600 and 900 K the two sets disagree even in its sign, so the bands alone don't settle it.", "No doping that was calculated gives the coefficient the carriers' own sign, so they have no power factor."]}, "run_times": {"this_property": ["r²SCAN+SOC single point with band energies, 8 runs (2 atoms, 2,048 k-points): from 6 s (bands at 20 k-points) to 15 s (bands at 257 k-points) on 4 vCPUs (AMD EPYC), summing to 77 s.", "Gaussian-process model of a hybrid's correction to the bands, 4 runs: 2 to 3 s each on 4 vCPUs (AMD EPYC), summing to 11 s.", "HSE06+SOC single point with band energies, 3 runs (2 atoms, 7×7×7 k-mesh, light settings): from 2.4 min to 2.9 min (both of those: bands at 20 k-points) on 16 vCPUs (AMD EPYC), summing to 8.0 min.", "BoltzTraP2, band interpolation and Boltzmann transport (2 atoms, 5 bands, 795 irreducible k-points): 85 s on 4 vCPUs (AMD EPYC).", "BoltzTraP2, band interpolation and search for valleys (2 atoms, 5 bands, 795 irreducible k-points): 73 s on 4 vCPUs (AMD EPYC).", "Together these used 2.4 vCPU-hours."]}}